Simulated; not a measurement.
{"formula": "GaTaO4", "space_group": "C2/m", "property": "relaxed structure and formation energy", "method": {"name": "r²SCAN", "program": "dft", "known_error": "On oxides and halides in our tests, it missed measured formation enthalpies by 0.07 eV per atom and volumes by 1% on average. Its competing phases and elements may have used one too. Put on one zero, their energies agreed within 0.13 meV per atom in nine of ten, but about one magnetic run in fifty ended in another state."}, "notes": ["A learned potential took the relaxation's first steps, and DFT finished it. No distortion of lower symmetry was looked for, except any that an order of spins or orbitals brings, so the crystal may be unstable against one.", "The values with spin–orbit coupling rest on a further run, with no atom moved. All the others leave it out.", "The hull is built from a list of measured and predicted phases of these elements, in the same method. Most of those were relaxed by a learned potential and then loosely by DFT, which in a few left the potential's cell as it was.", "In our tests the cohesive energies of 22 transition metals missed by 0.4 eV per atom on average, and a compound carries its elements' errors in proportion.", "A label such as O1 counts that element's sites, in the structure's order.", "The formation energy is relative to α-Ga, bcc Ta and O₂ molecules.", "In a wide-gap oxide of Ti, V, Nb, Ta, Mo or W, the gap in r²SCAN is typically 0 to 15% below the measured edge of absorption, by our tests."], "values": {"formation_energy_eV_per_atom": -2.676, "energy_above_hull_meV_per_atom": 11, "cohesive_energy_eV_per_atom": 6.37, "band_gap_eV": 4.71, "gap_is_direct": false, "least_direct_gap_eV": 4.98, "density_g_per_cm3": 7.01, "volume_Å3_per_atom": 12.43, "magnetic_order": "none", "formation_energy_with_spin_orbit_eV_per_atom": -2.673, "band_gap_with_spin_orbit_eV": 4.7, "least_direct_gap_with_spin_orbit_eV": 4.92, "dimensions_of_bonding": 3, "is_polar": false, "nearest_neighbours_Å": {"Ta–O": 1.81, "Ga–O": 1.87}, "neighbours": {"Ga": "6 O at 1.87 to 2.11 Å [GaO₆ octahedron, uneven bonds, angles 76 to 102°]", "Ta": "6 O at 1.81 to 2.27 Å [TaO₆ octahedron, uneven bonds, angles 73 to 109°]", "O1": "2 Ta at 1.89 and 2.27 Å and 1 Ga at 1.91 Å", "O2": "1 Ta at 1.81 Å and 1 Ga at 1.87 Å (Ta–O–Ga 171°)", "O3": "3 Ga (2 at 1.98 and 1 at 2.09 Å) and 1 Ta at 2.15 Å", "O4": "2 Ta at 1.96 Å and 1 Ga at 2.11 Å"}, "shortest_distances_of_other_pairs_Å": {"Ga–Ga": 3.08, "Ga–Ta": 3.21, "Ta–Ta": 3.33}, "lowest_mixture_of_other_formulas": [{"formula": "Ta2O5", "space_group": "C2/c", "share_of_atoms": 0.583, "formation_energy_eV_per_atom": -3.09, "structure_is_by_analogy": true}, {"formula": "Ga2O3", "space_group": "C2/m", "share_of_atoms": 0.417, "formation_energy_eV_per_atom": -2.087, "structure_is_from": "the Materials Project"}], "energy_above_that_mixture_meV_per_atom": -4}, "measured": ["Measured on GaTaO4 (P2/c): band gap 4.61 eV (powder, diffuse reflectance)."], "structure": {"cell": {"a": 12.488, "b": 3.803, "c": 6.599, "beta": 107.87}, "sites": [["Ga", "4i", 0.1964, 0, 0.3129], ["Ta", "4i", 0.1045, 0, 0.7286], ["O", "4i", 0.0548, 0, 0.3678], ["O", "4i", 0.1382, 0, 0.0154], ["O", "4i", 0.2583, 0, 0.6459], ["O", "4i", 0.3632, 0, 0.2989]], "relaxed_in": "r²SCAN", "before_relaxation": {"source": "a calculated one from the Open Quantum Materials Database", "space_group": "C2/m", "cell": {"a": 12.563, "b": 3.809, "c": 6.624, "beta": 107.91}, "sites": [["Ga", "4i", 0.1955, 0, 0.3121], ["Ta", "4i", 0.1041, 0, 0.728], ["O", "4i", 0.055, 0, 0.3688], ["O", "4i", 0.1367, 0, 0.0156], ["O", "4i", 0.2585, 0, 0.647], ["O", "4i", 0.3633, 0, 0.298]]}}, "notes_on_the_results": {"notes": ["Through its 6 O, Ga shares edges with 2 Ga and 3 Ta, and corners with 2 Ga (Ga–O–Ga 148°) and 2 Ta. Through its 6 O, Ta shares edges with 3 Ga and 1 Ta, and corners with 2 Ga and 2 Ta (Ta–O–Ta 151°).", "The crystal lies 11 meV per atom above another structure of this formula, one built by analogy with a form of InTaO₄, in space group P2/c. That structure has a formation energy of −2.687 eV per atom and 10.6 Å³ per atom, and is listed with 12 atoms in its primitive cell. On its own mesh of k-points, that structure's gap is 4.1 eV in r²SCAN.", "The relaxed crystal is itself among the listed phases, one built by analogy.", "No moments survive from a start with parallel spins.", "The band gap is indirect, from a point near k = (0.81, 0.48, −0.29) to the zone-boundary point k = (0, 0, 0.5). The least direct gap lies at a point near k = (0.97, 0.35, −0.45). Here k is in the reciprocal axes of the conventional cell."]}, "run_times": {"relaxation_and_ground_state": ["The learned potential PET-MAD, first guess at the structure, which DFT may not use (12 atoms): 11 s on 4 vCPUs (Intel Xeon).", "r²SCAN single point, 3 runs (12 atoms): from 7 s (45 k-points) to 16 s (270 k-points) on 4 vCPUs (AMD EPYC), summing to 38 s.", "r²SCAN relaxation (12 atoms, 72 k-points, 6 steps): 15 s on 4 vCPUs (AMD EPYC).", "r²SCAN single point with band energies (12 atoms, 72 k-points, bands at 139 k-points): 7 s on 16 vCPUs (AMD EPYC).", "r²SCAN single point with band energies, 2 runs (12 atoms, 72 k-points): 9 s (bands at 30 k-points) and 10 s (bands at 40 k-points) on 4 vCPUs (AMD EPYC).", "r²SCAN+SOC single point with band energies (12 atoms, 45 k-points, bands at 14 k-points): 8 s on 16 vCPUs (AMD EPYC).", "Together these used 9.5 vCPU-minutes."]}}